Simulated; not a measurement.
{"formula": "ZrMnSb2", "space_group": "P-3m1", "property": "magnetocrystalline anisotropy and orbital moments", "method": {"name": "r²SCAN with spin–orbit coupling, in the projected form, by second variation, summed by tetrahedra", "program": "dft", "known_error": "On 20 ferromagnetic metals in our tests, given their measured structures and orders, it had the measured easy direction for 16 and the anisotropy constant within a factor of two for 10, but another order can reverse its sign. r²SCAN has no unique form for spins that can tilt. On 60 random magnets with small cells, in the DFT code but with smearing, older PAW data and coarser k-meshes, the spin–orbit part in its multicollinear form, which we trust less, differed from the projected form's by a median of 21%, and had the other sign for 6. In the projected form, second variation came within 10% of self-consistent runs for 56 of the 58 of those that had both."}, "notes": ["The anisotropy is for 0 K, and includes the dipolar energy. We haven't tested the orbital moments against measurements.", "The remaining notes are on the crystal's structure and ground state.", "r²SCAN can give a metal moments that are too large, or that the real one lacks, and can choose the wrong order."], "structure": {"cell": {"a": 4.062, "c": 6.592}, "sites": [["Zr", "1a", 0, 0, 0], ["Mn", "1b", 0, 0, 0.5], ["Sb", "2d", "1/3", "2/3", 0.269]], "relaxed_in": "r²SCAN", "starting_structure": "a calculated one from the Alexandria database"}, "values": {"anisotropy_constant_MJ_per_m3": -1.24, "anisotropy_energy_meV_per_magnetic_atom": -0.73, "easy_plane_at_right_angles_to": "c", "direction_is_clear_of_the_k_point_error": true, "field_that_turns_it_out_of_the_plane_T": 5.9, "spin_magnetisation_T": 0.53, "orbital_moments_μB": {"spins along c": {"Zr": -0.019, "Mn": 0.023, "Sb": 0.007}, "spins along a": {"Zr": -0.012, "Mn": 0.036, "Sb": 0.009}}}, "ground_state": {"method": "r²SCAN", "program": "dft", "energy_above_hull_meV_per_atom": 0, "magnetic_order": "ferromagnetic"}, "notes_on_the_results": {"notes": ["Spin–orbit coupling is added to the collinear state by second variation. In r²SCAN the spin moments within atomic spheres are Zr 0.18, Mn 4.03, Sb −0.07 μB.", "The spins lie in the plane at right angles to c. Along c they cost 0.73 meV per magnetic atom more, so K = −1.24 MJ/m³, to within about 0.05 from the k-points and how they are summed.", "In meV per magnetic atom, the energy along a less that along c is made of −0.69 from spin–orbit coupling in second variation with smearing, +0.00 from removing the smearing and −0.04 from the dipolar fields between the atoms (without a sample's shape). Half the change in each element's spin–orbit energy is Zr −0.20, Mn −0.02, Sb −0.48. That splits what two elements cause together equally between them, and would add up to the first part if second order were exact.", "Orbital moments are means over a site's atoms, projected on orthogonalised (Löwdin) atomic orbitals, in second variation, and positive where parallel to the atom's spin.", "As a magnet it has no easy axis, and so no magnetic hardness.", "The dipolar part is summed over the spin density of the run without spin–orbit coupling. It leaves out each atom's field on itself, taking an atom to be all the points that lie nearest to it. With touching spheres as the atoms, it would be −0.05 meV per magnetic atom, in place of −0.04.", "In its projected form, r²SCAN sees the spin density only along the direction that is being tested, so a tilt of the spins away from that direction has no exchange field.", "The finest k-mesh has 12,150 points. The directions' energies are summed on it by tetrahedra, which have no smearing but converge more slowly with the k-mesh. The density, the spin and orbital moments and the elements' shares have a Gaussian smearing of 0.1 eV. The PAW data and the cutoff, of 528 eV, are the defaults of the DFT code."]}, "run_times": {"this_property": ["r²SCAN single point (4 atoms, 450 k-points, spin-polarised): 11 s on 4 vCPUs (Intel Xeon).", "NumPy and SciPy, dipolar sum over the spin density: 2 s on 4 vCPUs (Intel Xeon).", "r²SCAN single point with force-theorem magnetic anisotropy, continued from the converged state, 2 runs (4 atoms, 450 k-points, spin-polarised): 1.9 min (3,600-point k-mesh for the non-self-consistent bands) and 4.1 min (12,150-point k-mesh for the non-self-consistent bands) on 4 vCPUs (Intel Xeon).", "Together these used 25 vCPU-minutes."]}}